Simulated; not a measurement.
{"formula": "CePaS3", "space_group": "Pnma", "property": "relaxed structure and formation energy", "method": {"name": "r²SCAN", "program": "dft", "known_error": "On compounds of Pa to Cm in our tests, with or without rVV10, it missed over 50 measured formation enthalpies by 0.07 to 0.08 eV per atom and 147 volumes by 2.2% on average. Its competing phases and elements may have used any of our builds. Put on one zero, their energies agreed within 0.13 meV per atom in nine of ten, but about one magnetic run in fifty ended in another state."}, "notes": ["A learned potential took the relaxation's first steps, and DFT finished it. No distortion of lower symmetry was looked for, except any that an order of spins or orbitals brings, so the crystal may be unstable against one.", "The values with spin–orbit coupling rest on a further run, with no atom moved and the spins started along c. All the others leave it out. With Pa to Cm we haven't tested the coupling's effect on the formation energy against measurement, and it can differ much between functionals and between programs.", "The hull is built from a list of measured and predicted phases of these elements, in the same method. Most of those were relaxed by a learned potential and then loosely by DFT, which in a few left the potential's cell as it was.", "In our tests the cohesive energies of Th to Cm missed by up to 1 eV per atom.", "The states at the Fermi level are averaged over about 0.1 eV.", "A label such as S1 counts that element's sites, in the structure's order.", "The formation energy is relative to fcc Ce, tetragonal Pa and orthorhombic S₈.", "Our list of phases has no other structure of this formula, so none was compared.", "Few compounds of Pa have been made, so a missing competing phase is likelier than usual.", "r²SCAN leaves the 4f electron of trivalent Ce at the Fermi level, which can make an insulator a metal. A partly filled 4f shell has several states in r²SCAN, and a calculation can end in one that is up to 0.1 eV per atom above the lowest.", "A partly filled 5f shell has several states in r²SCAN, and a calculation can end in one that is up to 0.1 eV per atom above the lowest, with another gap and another ranking of the magnetic orders.", "The moments on protactinium are the spins alone, without the orbital moment, which opposes the spin and is usually as large or larger. The real moments on protactinium, and their order, may be quite different, or they may vanish.", "Protactinium has no stable isotope, so this crystal is radioactive.", "r²SCAN puts the filled 5f levels of protactinium too high and the empty ones too low, which can close a gap.", "r²SCAN can give a metal moments that are too large, or that the real one lacks, and can choose the wrong order.", "The moment on Ce is the spin alone, without the orbital moment, which opposes the spin and is usually larger."], "values": {"formation_energy_eV_per_atom": -2.159, "energy_above_hull_meV_per_atom": 9, "cohesive_energy_eV_per_atom": 6.0, "band_gap_eV": 0.0, "states_at_fermi_level_per_eV_per_atom": 0.51, "unenhanced_sommerfeld_coefficient_mJ_per_K2_per_mol_of_atoms": 1.21, "density_g_per_cm3": 6.63, "volume_Å3_per_atom": 23.4, "magnetic_order": "antiferromagnetic", "kind_of_order_is_decided_in_this_method": true, "net_moment_μB_per_formula_unit": 0.0, "formation_energy_with_spin_orbit_eV_per_atom": -2.157, "band_gap_with_spin_orbit_eV": 0.0, "states_at_fermi_level_with_spin_orbit_per_eV_per_atom": 0.61, "dimensions_of_bonding": 3, "is_polar": false, "nearest_neighbours_Å": {"Pa–S": 2.79, "Ce–S": 2.86}, "neighbours": {"Ce": "8 S at 2.86 to 3.48 Å", "Pa": "7 S at 2.79 to 2.90 Å", "S1": "3 Pa (2 at 2.81 and 1 at 2.89 Å) and 2 Ce at 3.10 and 3.48 Å", "S2": "1 Pa at 2.83 Å and 4 Ce (2 at 2.86 and 2 at 2.91 Å)", "S3": "3 Pa (2 at 2.79 and 1 at 2.90 Å) and 2 Ce at 2.94 Å"}, "shortest_distances_of_other_pairs_Å": {"Ce–Pa": 3.98}, "lowest_mixture_of_other_formulas": [{"formula": "Ce2PaS5", "space_group": "Pnma", "share_of_atoms": 0.8, "formation_energy_eV_per_atom": -2.277, "structure_is_by_analogy": true}, {"formula": "PaS", "space_group": "Fm-3m", "share_of_atoms": 0.2, "formation_energy_eV_per_atom": -1.733, "structure_is_by_analogy": true}], "energy_above_that_mixture_meV_per_atom": 9}, "structure": {"cell": {"a": 7.556, "b": 4.005, "c": 15.468}, "sites": [["Ce", "4c", 0.1048, 0.25, 0.2055], ["Pa", "4c", 0.2574, 0.25, 0.9591], ["S", "4c", 0.0102, 0.25, 0.4007], ["S", "4c", 0.1738, 0.25, 0.7808], ["S", "4c", 0.3771, 0.25, 0.5666]], "relaxed_in": "r²SCAN", "before_relaxation": {"source": "a calculated one from the Alexandria database", "space_group": "Pnma", "cell": {"a": 7.422, "b": 3.945, "c": 15.276}, "sites": [["Ce", "4c", 0.1102, 0.25, 0.2059], ["Pa", "4c", 0.2571, 0.25, 0.9583], ["S", "4c", 0.0066, 0.25, 0.3988], ["S", "4c", 0.1684, 0.25, 0.7809], ["S", "4c", 0.3739, 0.25, 0.5678]]}}, "notes_on_the_results": {"notes": ["Through its 8 S, Ce shares faces with 4 Ce and 1 Pa, edges with 4 Pa, and corners with 4 Ce and 5 Pa. Through its 7 S, Pa shares a face with 1 Ce, edges with 4 Ce and 6 Pa, and corners with 5 Ce."]}, "run_times": {"relaxation_and_ground_state": ["The learned potential PET-MAD, first guess at the structure, which DFT may not use (20 atoms): 6 s on 4 vCPUs (AMD EPYC).", "r²SCAN single point (20 atoms, 24 k-points, spin-polarised): 3.2 min on 4 vCPUs (Intel Xeon).", "r²SCAN single point, 59 runs (spin-polarised): from 77 s (20 atoms, 80 k-points, light settings) to 68 min (20 atoms, 216 k-points) on 16 vCPUs, summing to 9.7 h.", "r²SCAN relaxation, 5 runs (20 atoms, spin-polarised): from 9.0 min (80 k-points, 7 steps) to 52 min (216 k-points, 8 steps) on 16 vCPUs (Intel Xeon), summing to 2.0 h.", "r²SCAN single point (20 atoms, 80 k-points, light settings): 23 s on 4 vCPUs (Intel Xeon).", "r²SCAN single point, with its SCF unconverged, 2 runs (20 atoms, 80 k-points, spin-polarised, light settings): 4.5 to 5.9 min each on 16 vCPUs (Intel Xeon).", "r²SCAN single point with band energies (20 atoms, 216 k-points, bands at 148 k-points, spin-polarised): 50 min on 16 vCPUs (Intel Xeon).", "r²SCAN single point with density of states (20 atoms, 40 k-points, 320-point k-mesh for the density of states, spin-polarised): 15 min on 16 vCPUs (Intel Xeon).", "r²SCAN+SOC single point with density of states (20 atoms, 40 k-points, 320-point k-mesh for the density of states): 76 min on 16 vCPUs (Intel Xeon).", "Together these used 227 vCPU-hours."]}}